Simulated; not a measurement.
{"formula": "Tb3FeB7", "space_group": "Cmcm", "property": "electric field gradients and quadrupole couplings", "method": {"name": "r²SCAN", "program": "our DFT code", "known_error": "In our tests on 74 crystals, none a known magnet or with a U, 83 quadrupole couplings lay typically 10% from the measured ones, but small ones can be far off, and in four salts with nearly degenerate d orbitals Fe's Mössbauer splittings were mostly 1.6 to 3 times too large."}, "notes": ["The gradients are for atoms at rest. Vzz is the tensor's principal value of largest size. A coupling is the size of eQVzz/h, for the isotope's tabulated quadrupole moment Q (Stone, IAEA, INDC(NDS)-0833, 2021). A site's number counts its element's sites in the structure's order.", "The gradients are those of the magnetic state, whose order, uneven filling of the orbitals or slight distortion can give a site a gradient or an asymmetry that the structure's symmetry forbids. Where it makes a site's atoms differ, the largest is given. An NQR line leaves out the hyperfine field of that order, which would split it.", "In our tests on five metals of lanthanides with 4f in the core, each relaxed in both codes, our DFT code's and VASP's gradients at atoms other than the lanthanide and Pt differed by up to a quarter, and small ones and their asymmetries by more.", "Any hyperfine field from the 4f moments of Tb is left out.", "The remaining notes are on the crystal's structure and ground state.", "Tb is calculated as trivalent, with its 4f electrons held in the core, so their moment and levels are left out. Its PAW file is pslibrary's, regenerated with an added f projector that was set by agreement with VASP.", "r²SCAN puts the magnetic metals Cr, Fe and Co too low in energy beside many of their compounds, so one that has been made can seem unstable, most of all where that element is among its competing phases."], "caution": "Some of these results are doubtful; see the notes after them.", "values": {"sites": {"Tb1": {"Vzz_1e21_V_per_m2": null}, "Tb2": {"Vzz_1e21_V_per_m2": null}, "Fe": {"Vzz_1e21_V_per_m2": 2.37, "asymmetry": 0.96}, "B1": {"Vzz_1e21_V_per_m2": -1.01, "asymmetry": 0.86, "Vzz_axis": "along c", "isotope": "11B", "quadrupole_coupling_size_MHz": 0.988, "highest_NQR_line_MHz": 0.552}, "B2": {"Vzz_1e21_V_per_m2": -0.29, "asymmetry": 0.86, "Vzz_axis": "at 83° to its shortest bond (to B)", "isotope": "11B", "quadrupole_coupling_size_MHz": 0.288, "highest_NQR_line_MHz": 0.161}, "B3": {"Vzz_1e21_V_per_m2": 0.54, "asymmetry": 0.61, "Vzz_axis": "along a", "isotope": "11B", "quadrupole_coupling_size_MHz": 0.527, "highest_NQR_line_MHz": 0.279}, "B4": {"Vzz_1e21_V_per_m2": -0.87, "asymmetry": 0.29, "Vzz_axis": "at 24° to its shortest bond (to B)", "isotope": "11B", "quadrupole_coupling_size_MHz": 0.85, "highest_NQR_line_MHz": 0.431}}}, "structure": {"cell": {"a": 3.422, "b": 15.77, "c": 9.339}, "sites": [["Tb", "4c", 0, 0.2432, 0.25], ["Tb", "8f", 0, 0.1044, 0.5605], ["Fe", "4c", 0, 0.055, 0.25], ["B", "4c", 0, 0.4613, 0.25], ["B", "8f", 0, 0.2728, 0.5322], ["B", "8f", 0, 0.37, 0.6537], ["B", "8f", 0, 0.4774, 0.6005]], "relaxed_in": "r²SCAN", "starting_structure": "a calculated one from the Materials Project"}, "ground_state": {"method": "r²SCAN", "program": "our DFT code", "energy_above_hull_meV_per_atom": 12, "magnetic_order_without_4f_moments": "ferromagnetic"}, "notes_on_the_results": {"notes": ["In 10²¹ V/m², Vzz comes out as +14.4 (asymmetry 0.59) at Tb1 and +9.63 (asymmetry 0.30) at Tb2. That isn't given as a value, since the 4f electrons are frozen as a round shell, which leaves out their own gradient.", "By Löwdin's projections, B1's p orbital along the axis of Vzz holds 0.90 electrons, and the two across it 0.87 each on average; B3's p orbital along the axis of Vzz holds 0.85 electrons, and the two across it 0.85 each on average; B4's p orbital along the axis of Vzz holds 0.89 electrons, and the two across it 0.83 each on average. These counts move charge from anions to cations, so they compare only between sites with like neighbours, and to about 0.03 electron. In our tests an imbalance of under 0.2 electron followed the gradient poorly.", "At Fe, a coarser mesh of k-points may change the gradient by up to a quarter, or by 0.04 × 10²¹ V/m² where it is small.", "Where the asymmetry is near 1, Vzz's sign and axis say little.", "The remaining notes are on the crystal's structure and ground state.", "DFT often gives a metal weak moments, outside its 4f shells, that the real one lacks, so this one's may not be real."]}, "run_times": {"this_property": ["Our DFT code, r²SCAN single point with electric field gradients, 3 runs (22 atoms, spin-polarised): from 65 s (432 k-points) to 6.2 min (800 k-points) on 16 vCPUs (AMD EPYC), summing to 9.7 min.", "Our DFT code, r²SCAN single point, 2 runs (22 atoms, 432 k-points, spin-polarised): 75 s to 2.7 min each on 16 vCPUs (AMD EPYC).", "Together these used 3.7 vCPU-hours."]}}